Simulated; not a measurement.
{"formula": "KZr(HPO4)(PO4)", "space_group": "P2/c", "property": "point defect", "of": {"defect": "H vacancy"}, "method": {"name": "HSE06 supercell at one k-point, with the atoms held where r²SCAN left them after a search in PBEsol, and corrected for its size", "program": "VASP 6.6.1, with our DFT code for the band gap and the permittivities, and pydefect 0.10.1 for the correction"}, "notes": ["Charges from +1 to −1 were calculated, in a supercell of 104 atoms whose images lie 10.7 Å apart. There, at one mean-value k-point, away from Γ, VASP relaxed seven defect structures with PBEsol, and then, with r²SCAN, the best at each charge that the defect held. A relaxation stops, often at its first step in the second functional, once it is predicted to gain under 4 meV more in the first or 8 meV in the second, and that gain is counted. One that runs out of steps may have up to 50 meV left. The size correction (after Kumagai and Oba) uses a static permittivity of 7.7 to 8.5 by axis.", "The remaining notes are on the crystal's structure and ground state.", "The gap in r²SCAN is typically 20 to 30% too narrow, by our tests."], "caution": "Some of these results are doubtful; see the notes after them.", "structure": {"cell": {"a": 9.278, "b": 5.382, "c": 16.589, "beta": 114.28}, "sites": [["K", "2e", 0, 0.0244, 0.25], ["K", "2f", 0.5, 0.9381, 0.25], ["Zr", "4g", 0.2527, 0.2256, 0.4982], ["H", "4g", 0.2528, 0.4634, 0.2425], ["P", "4g", 0.1627, 0.2733, 0.111], ["P", "4g", 0.3347, 0.2747, 0.8847], ["O", "4g", 0.0126, 0.2408, 0.4098], ["O", "4g", 0.1942, 0.4925, 0.5698], ["O", "4g", 0.2263, 0.0418, 0.0839], ["O", "4g", 0.254, 0.296, 0.7846], ["O", "4g", 0.2548, 0.2913, 0.2142], ["O", "4g", 0.2639, 0.0554, 0.9161], ["O", "4g", 0.3126, 0.4857, 0.4285], ["O", "4g", 0.4874, 0.2223, 0.5865]], "relaxed_in": "r²SCAN", "starting_structure": "a calculated one from the Materials Project"}, "values": {"host_band_gap_eV": 6.18, "stable_charges": [1, 0, -1], "transition_levels": [{"charges": "+1/0", "above_valence_band_eV": 1.3, "below_conduction_band_eV": 4.87}, {"charges": "0/-1", "above_valence_band_eV": 1.37, "below_conduction_band_eV": 4.81}]}, "ground_state": {"method": "r²SCAN", "program": "our DFT code", "energy_above_hull_meV_per_atom": 5, "magnetic_order": "none"}, "notes_on_the_results": {"notes": ["VASP then ran HSE06 on three of the defect's structures and on the perfect cell, with the atoms held. Those are the states that were stable in r²SCAN or might become so, and the hybrid hasn't tested any other charge. The valence-band top is the perfect cell's highest level, moved by r²SCAN's step from its k-point to the true top, and the gap of 6.2 eV is HSE06's by our DFT code.", "As the Fermi level rises through the gap, the defect's charge goes from +1 to 0, then −1. (+1/0) lies 1.30 eV above the valence-band top and 4.87 eV below the conduction-band bottom. (0/−1) lies 1.37 eV above the valence-band top and 4.81 eV below the conduction-band bottom.", "Counting from the valence-band top, the study from r²SCAN's energies, in the same gap, has (+1/0) at 1.07 eV; (0/−1) at 1.62 eV.", "At a charge of −1, its nearest O (at first 1.04 Å away) moves about 0.3 Å outwards. At a charge of 0, with one unpaired electron and 79% of the atoms' spin on two O, its nearest O (at first 1.04 Å away) moves about 0.1 Å outwards. At a charge of +1, its nearest O (at first 1.04 Å away) moves about 0.5 Å inwards, and two O have formed a bond of 1.53 Å.", "At a charge of 0, HSE06 leaves a force of 1.0 eV/Å, net of any in the perfect cell, on an atom, so that state might gain up to some tenths of an eV by relaxing.", "The charge 0 is stable by only 0.04 eV, which is within this method's error, so it may not be stable at all. In the study in r²SCAN, the last hole at a charge of +1 is bound hardly more deeply, if at all, than one that traps itself in the perfect crystal, which gains 1.21 eV with its self-interaction avoided. So it may belong or pass to the host, and that charge may not be stable. HSE06 often makes so wide a gap too narrow, by a few tenths of an eV or, in the widest, by over 2 eV, so levels may lie further from one edge or both than is given, and one just inside the true gap may be missed."], "on_the_method": {"known_error": "This sort of defect wasn't checked systematically, but donors' levels deeper than 0.1 eV were 0.3 eV from measured ones on average, and anion vacancies' 0.5 eV."}}, "run_times": {"this_property": ["Our DFT code, r²SCAN single point (52 atoms, 12 k-points): 11 s on 16 vCPUs (AMD EPYC).", "Our DFT code, HSE06 single point with band energies (52 atoms, 8 k-points, bands at 3 k-points): 2.7 min on 32 vCPUs (AMD EPYC).", "Our DFT code, r²SCAN single point with band energies (52 atoms, 30 k-points, bands at 4 k-points): 17 s on 16 vCPUs (AMD EPYC).", "Our DFT code, r²SCAN DFPT Γ-point phonons, permittivity and Born charges with their ground state (52 atoms, 12 k-points, further k-points of its own for the field's response): 2.7 min on 16 vCPUs (AMD EPYC).", "pydefect, finite-size charge corrections, 8 runs: 2 to 3 s each on 4 vCPUs, summing to 17 s.", "Its runs, timed or not, include those on the perfect crystal, and the semilocal search for the defect's structures."]}}